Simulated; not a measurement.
{"material": "amorphous Ag₁₀Se₉₀", "nominal_atomic_percent": {"Ag": 10.0, "Se": 90.0}, "how_its_cells_were_made": "The learned potential PET-MAD-S 1.6 cooled 6 melts of about 100 atoms (starting temperature 700 to 800 K) at 5.1 to 6 K/ps, under 1 GPa and with its pressure corrected to DFT's, to 45% of their starting temperature, and then to 300 K in a few ps. VASP, in r²SCAN+rVV10 without spin, then relaxed each glass's atoms and volume at 0 K. The melts were cooled under a load, which was chosen to bring six trial glasses near their measured densities. So fast a quench leaves more disorder than a real glass has, and the composition may really crystallise or unmix.", "cell": "Number 6 of 6. One cell's values scatter about the glass's.", "atoms_in_the_cell": {"Ag": 10, "Se": 90}, "structure": {"method": "A learned potential's quench, last relaxed in r²SCAN+rVV10 by our DFT code.", "cubic_cell_side_angstrom": 14.115, "positions_angstrom": {"Ag": [[0.78, 5.75, 8.41], [13.4, 3.61, 6.74], [9.48, 6.02, 12.46], [11.23, 8.11, 6.57], [1.48, 1.77, 3.24], [7.66, 1.36, 4.56], [6.8, 8.21, 7.55], [13.7, 7.76, 2.08], [5.33, 3.27, 4.67], [4.74, 0.97, 0.26]], "Se": [[0.14, 8.62, 8.18], [6.71, 4.73, 6.34], [4.19, 13.77, 3.66], [6.43, 13.02, 3.72], [8.73, 7.94, 5.76], [7.69, 9.99, 13.39], [10.63, 9.57, 8.95], [8.83, 10.7, 7.89], [1.41, 4.57, 2.91], [11.97, 11.9, 4.44], [6.52, 1.41, 8.36], [4.89, 10.1, 8.49], [3.03, 12.19, 12.08], [0.41, 5.23, 0.94], [2.14, 13.86, 8.98], [10.02, 5.91, 2.11], [9.28, 2.82, 6.14], [2.73, 12.66, 6.97], [4.79, 10.99, 1.1], [5.01, 12.86, 11.01], [12.33, 10.73, 6.43], [5.6, 1.02, 6.22], [10.57, 1.69, 9.07], [11.03, 4.97, 9.67], [2.72, 4.02, 5.74], [0.82, 5.63, 5.12], [4.97, 7.09, 5.68], [9.71, 10.3, 12.3], [6.76, 12.14, 1.49], [12.37, 12.76, 13.31], [9.33, 1.49, 2.34], [9.8, 13.28, 2.0], [8.07, 9.86, 4.46], [11.61, 5.29, 3.69], [1.01, 13.22, 3.01], [13.52, 3.76, 11.05], [5.65, 3.51, 8.96], [10.02, 13.14, 13.81], [5.02, 5.29, 2.75], [5.07, 5.47, 13.24], [8.51, 12.64, 9.12], [6.3, 7.56, 10.13], [11.36, 2.32, 3.18], [4.97, 12.2, 7.28], [4.87, 7.79, 13.63], [11.36, 1.36, 11.31], [13.24, 11.38, 0.85], [12.16, 5.75, 7.75], [10.52, 13.66, 8.23], [12.23, 9.17, 0.52], [8.65, 4.98, 8.94], [3.7, 10.51, 4.42], [7.52, 5.48, 10.92], [4.03, 1.83, 11.49], [0.35, 2.9, 9.13], [9.98, 2.92, 12.5], [8.77, 5.22, 5.35], [0.85, 0.82, 13.22], [9.67, 8.44, 10.78], [1.84, 10.3, 2.98], [4.21, 1.83, 2.75], [0.38, 9.61, 6.06], [12.79, 7.23, 4.47], [2.68, 2.44, 13.28], [3.38, 6.15, 8.11], [13.86, 1.62, 1.0], [11.25, 6.28, 0.09], [8.25, 8.47, 1.0], [13.75, 11.53, 10.48], [7.71, 2.35, 12.29], [0.64, 5.83, 11.35], [11.39, 2.0, 5.55], [13.53, 13.66, 4.67], [3.99, 7.13, 10.18], [3.31, 12.66, 0.25], [13.51, 9.09, 12.56], [12.74, 3.68, 0.38], [1.25, 10.03, 9.74], [12.81, 7.27, 11.32], [2.6, 8.08, 14.11], [3.41, 3.14, 9.55], [6.05, 10.85, 10.49], [2.22, 7.99, 2.32], [14.0, 13.42, 9.0], [5.88, 7.43, 3.52], [9.47, 9.71, 2.59], [1.36, 2.12, 5.92], [6.4, 4.73, 0.95], [7.22, 0.66, 13.86], [3.22, 8.88, 6.05]]}}, "density": {"method": "The volume that VASP's r²SCAN+rVV10 gave after the learned potential's quench.", "known_error": "It was about 4% under the measured density in 32 chalcogenide glasses and films.", "g_per_cm3": 4.83}, "thermal_conductivity": {"method": "Calculated by the harmonic theory of Allen and Feldman, in r²SCAN+rVV10 without spin, by our plane-wave PAW DFT code. That relaxed the cell's atoms again at its volume, to 0.003 eV/Å, and found its force constants by perturbation theory, at 420 eV and Γ. They were interpolated to 4×4×4 wavevectors. The long-ranged forces of the Born charges are left out in this cell, where the filled and empty levels at that k-point, which may be a defect's, lie within 0.5 eV, and the levels there are smeared by 0.05 eV. A mode's diffusivity sums its couplings to the others by the heat flux, and we gave that sum's delta function a Gaussian's standard deviation of 0.32 meV, which is four spacings of the lower half of the modes. The modes have Bose–Einstein statistics, and the structure is frozen at every temperature. Anharmonicity, the long free paths of sound waves, any electrons' heat and a film's interfaces are left out.", "known_error": "It usually reads low, and it failed its check on changes. For about 35 chalcogenide glasses and films at room temperature, it gave a median of about 0.75 of the measured value, and 0.6 to 1.15 for eight in ten. Most bulk selenides read about 0.7, as did Ge₂Sb₂Te₅, the best-measured film, while one laboratory's films and two Te-rich glasses mostly read high. It followed the changes among bulk Ge–Ga–Se glasses, but among like tellurides it did worse than assuming none. Other temperatures are unchecked, and many such glasses soften or crystallise below 600 K.", "at_300_k_w_per_m_k": 0.165, "along_x_y_and_z_at_300_k_w_per_m_k": [0.152, 0.165, 0.178], "by_temperature_w_per_m_k": {"100 K": 0.153, "150 K": 0.16, "200 K": 0.163, "250 K": 0.164, "300 K": 0.165, "400 K": 0.166, "500 K": 0.166, "600 K": 0.166}}, "run_times": ["r²SCAN+rVV10 relaxation, perturbation theory and Allen–Feldman sums in our DFT code (100 atoms): 3,514 s on 16 vCPUs (AMD EPYC)."]}